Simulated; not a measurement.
{"formula": "Zr2Rh3Sn2", "space_group": "R3m", "property": "relaxed structure and formation energy", "method": {"name": "r²SCAN", "program": "dft", "known_error": "On alloys and other crystals with few anions or none in our tests, it missed measured formation enthalpies by 0.05 eV per atom and volumes by 1.5% on average. Its competing phases and elements may have used one too. Put on one zero, their energies agreed within 0.13 meV per atom in nine of ten, but about one magnetic run in fifty ended in another state."}, "notes": ["A learned potential took the relaxation's first steps, and DFT finished it. No distortion of lower symmetry was looked for, except any that an order of spins or orbitals brings, so the crystal may be unstable against one.", "The values with spin–orbit coupling rest on a further run, with no atom moved and the spins started along c. All the others leave it out.", "The hull is built from a list of measured and predicted phases of these elements, in the same method. Most of those were relaxed by a learned potential and then loosely by DFT, which in a few left the potential's cell as it was.", "In our tests the cohesive energies of 22 transition metals missed by 0.4 eV per atom on average, and a compound carries its elements' errors in proportion.", "The states at the Fermi level are averaged over about 0.1 eV.", "A label such as Zr1 counts that element's sites, in the structure's order.", "The formation energy is relative to ω-Zr (lower in r²SCAN than its usual form), fcc Rh and grey Sn.", "Our list of phases has no other structure of this formula, so none was compared.", "r²SCAN puts grey tin, the reference for Sn, about 0.1 eV per atom too far below white tin, the metal (against the real difference in Mehl et al., arXiv:2010.07168). So a metal's formation energy can be about 0.1 eV too high for each Sn atom, as our fit to measured intermetallics also finds, with a wide scatter. That changes its energy above the hull only where elemental Sn is a competing phase.", "The magnetic orders were compared without spin–orbit coupling, which is strong on Rh, and can change which is lowest.", "r²SCAN can give a metal moments that are too large, or that the real one lacks, and can choose the wrong order."], "values": {"formation_energy_eV_per_atom": -0.867, "energy_above_hull_meV_per_atom": 0, "cohesive_energy_eV_per_atom": 5.76, "band_gap_eV": 0.0, "states_at_fermi_level_per_eV_per_atom": 0.51, "unenhanced_sommerfeld_coefficient_mJ_per_K2_per_mol_of_atoms": 1.21, "density_g_per_cm3": 9.25, "volume_Å3_per_atom": 18.69, "magnetic_order": "ferromagnetic", "kind_of_order_is_decided_in_this_method": true, "net_moment_μB_per_formula_unit": 1.0, "formation_energy_with_spin_orbit_eV_per_atom": -0.864, "band_gap_with_spin_orbit_eV": 0.0, "states_at_fermi_level_with_spin_orbit_per_eV_per_atom": 0.52, "dimensions_of_bonding": 3, "is_polar": true, "nearest_neighbours_Å": {"Zr–Rh": 2.72, "Rh–Sn": 2.73}, "neighbours": {"Zr1": "5 Rh (1 at 2.72, 3 at 2.81 and 1 at 2.82 Å) and 6 Sn (3 at 3.12 and 3 at 3.19 Å)", "Zr2": "7 Rh (3 at 2.73 and 4 at 2.81 Å) and 6 Sn (3 at 3.18 and 3 at 3.30 Å)", "Rh1": "4 Zr (1 at 2.72 and 3 at 2.73 Å), 4 Sn (3 at 2.80 and 1 at 2.82 Å) and 3 Rh at 3.19 Å", "Rh2": "4 Sn (3 at 2.73 and 1 at 2.75 Å), 4 Zr at 2.81 Å and 3 Rh at 3.16 Å", "Rh3": "4 Sn (3 at 2.79 and 1 at 2.85 Å), 4 Zr (3 at 2.81 and 1 at 2.82 Å) and 6 Rh (3 at 3.16 and 3 at 3.19 Å)", "Sn1": "7 Rh (3 at 2.73, 3 at 2.79 and 1 at 2.82 Å) and 6 Zr (3 at 3.19 and 3 at 3.30 Å)", "Sn2": "5 Rh (1 at 2.75, 3 at 2.80 and 1 at 2.85 Å) and 6 Zr (3 at 3.12 and 3 at 3.18 Å)"}, "lowest_mixture_of_other_formulas": [{"formula": "Rh2ZrSn", "space_group": "I4/mmm", "share_of_atoms": 0.571, "formation_energy_eV_per_atom": -0.837, "structure_is_from": "OQMD"}, {"formula": "ZrRhSn", "space_group": "P-62c", "share_of_atoms": 0.429, "formation_energy_eV_per_atom": -0.838, "structure_is_from": "the Materials Project"}], "energy_above_that_mixture_meV_per_atom": -29}, "structure": {"cell": {"a": 4.525, "c": 22.132}, "sites": [["Zr", "3a", 0, 0, 0], ["Zr", "3a", 0, 0, 0.4926], ["Rh", "3a", 0, 0, 0.1231], ["Rh", "3a", 0, 0, 0.6196], ["Rh", "3a", 0, 0, 0.8726], ["Sn", "3a", 0, 0, 0.2503], ["Sn", "3a", 0, 0, 0.7438]], "relaxed_in": "r²SCAN", "before_relaxation": {"source": "a guess, made by putting other elements into another crystal's structure, and relaxing or resizing it with learned potentials", "space_group": "R3m", "cell": {"a": 4.534, "c": 21.954}, "sites": [["Zr", "3a", 0, 0, 0], ["Zr", "3a", 0, 0, 0.4899], ["Rh", "3a", 0, 0, 0.1242], ["Rh", "3a", 0, 0, 0.6167], ["Rh", "3a", 0, 0, 0.872], ["Sn", "3a", 0, 0, 0.251], ["Sn", "3a", 0, 0, 0.7422]]}}, "notes_on_the_results": {"notes": ["The relaxed crystal is itself among the listed phases, one built by analogy with a form of Ti₂Co₃Sn₂."]}, "run_times": {"relaxation_and_ground_state": ["The learned potential PET-MAD, first guess at the structure, which DFT may not use (7 atoms): 9 s on 4 vCPUs (AMD EPYC).", "r²SCAN single point, 10 runs: from 11 s (7 atoms, 256 k-points, light settings) to 48 s (14 atoms, 128 k-points, spin-polarised, light settings) on 4 vCPUs (AMD EPYC), summing to 4.2 min.", "r²SCAN single point, 2 runs (spin-polarised): 15 s (7 atoms, 864 k-points) and 22 s (14 atoms, 432 k-points) on 16 vCPUs (AMD EPYC).", "r²SCAN relaxation (7 atoms, 320 k-points, spin-polarised, 5 steps): 17 s on 16 vCPUs (AMD EPYC).", "r²SCAN single point, 8 runs (14 atoms, 128 k-points, spin-polarised, light settings): 25 to 40 s each on 16 vCPUs (AMD EPYC), summing to 4.4 min.", "r²SCAN single point with band energies, 3 runs (7 atoms, 864 k-points, spin-polarised): from 19 s (bands at 25 k-points) to 26 s (bands at 180 k-points) on 16 vCPUs (AMD EPYC), summing to 64 s.", "r²SCAN single point with density of states (7 atoms, 196 k-points, 1,568-point k-mesh for the density of states, spin-polarised): 16 s on 16 vCPUs (AMD EPYC).", "r²SCAN+SOC single point with density of states (7 atoms, 196 k-points, 1,568-point k-mesh for the density of states): 1.8 min on 16 vCPUs (AMD EPYC).", "Together these used 2.5 vCPU-hours."]}}